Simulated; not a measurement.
{"formula": "CaZn(AsO4)F", "space_group": "C2/c", "property": "band gap", "method": {"name": "HSE06, without phonons or spin–orbit coupling, but for the values that name the coupling", "program": "dft"}, "notes": ["HSE06's band edges were sought on its k-mesh, at points where the ground state's bands lie at or near their edges, and where its own levels pointed to a narrower gap. So a place that symmetry doesn't fix is usually taken from those bands, and is only rough.", "Coordinates of k are in the reciprocal axes of the conventional cell."], "values": {"band_gap_eV": 5.33, "gap_type": "indirect", "valence_top_at": "near k = (0.4, 0, −0.39)", "conduction_bottom_at": "Γ", "least_direct_gap_eV": 5.52, "least_direct_gap_at": "Γ", "band_gap_with_spin_orbit_eV": 5.33}, "structure": {"cell": {"a": 6.704, "b": 9.008, "c": 7.139, "beta": 113.96}, "sites": [["Ca", "4e", 0, 0.3359, 0.25], ["Zn", "4a", 0, 0, 0], ["As", "4e", 0, 0.6801, 0.25], ["O", "8f", 0.1165, 0.2155, 0.6241], ["O", "8f", 0.1771, 0.4369, 0.9255], ["F", "4e", 0, 0.0888, 0.25]], "relaxed_in": "r²SCAN", "starting_structure": "a calculated one from the Open Quantum Materials Database"}, "ground_state": {"method": "r²SCAN", "program": "dft", "energy_above_hull_meV_per_atom": 11, "band_gap_eV": 4.01, "magnetic_order": "none"}, "notes_on_the_results": {"notes": ["Spin–orbit coupling doesn't change the gap in r²SCAN on this structure, and so is taken not to change HSE06's."], "on_the_method": {"known_error": "In our tests on crystals other than halides to which it gave 4 to 6 eV, HSE06 missed 14 measured band gaps by 0.4 eV on average, nearly always too narrow, and 28 edges of absorption by as much, either way."}}, "run_times": {"this_property": ["HSE06 single point with band energies (16 atoms, 30 k-points, bands at 5 k-points): 22 s on 16 vCPUs (AMD EPYC).", "r²SCAN+SOC single point with band energies (16 atoms, 48 k-points, with a search for the band edges over many further k-points): 18 s on 16 vCPUs (AMD EPYC).", "Together these used 11 vCPU-minutes.", "Of these, the runs added for a study of the band edges with spin–orbit coupling (methods run: r²SCAN+SOC) used 4.8 vCPU-minutes.", "A calculation may also rest on runs that weren't added for it."]}}